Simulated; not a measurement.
{"formula": "Cs2Mg2W3O12", "space_group": "P2_13", "property": "spin–orbit splittings at the band edges", "method": {"name": "r²SCAN with spin–orbit coupling", "program": "dft", "known_error": "In our tests on 11 semiconductors with no atom heavier than tellurium, r²SCAN's split-off energies were typically 5% under the measured ones (in Carrier and Wei, arXiv:cond-mat/0403409), while its gaps are usually too narrow, and its spin splittings have had only one test against measurement (Sakano et al., arXiv:1205.3005)."}, "notes": ["The bands, and so the gap, were made self-consistent with spin–orbit coupling, with no atom moved.", "Coordinates of k are in the reciprocal axes of the conventional cell.", "The remaining notes are on the crystal's structure and ground state.", "In a wide-gap oxide of Ti, V, Nb, Ta, Mo or W, the gap in r²SCAN is typically 0 to 15% below the measured edge of absorption, by our tests."], "structure": {"cell": {"a": 10.913}, "sites": [["Cs", "4a", 0.0719, 0.0719, 0.0719], ["Cs", "4a", 0.2925, 0.2925, 0.2925], ["Mg", "4a", 0.5872, 0.5872, 0.5872], ["Mg", "4a", 0.8634, 0.8634, 0.8634], ["W", "12b", 0.0516, 0.7238, 0.1265], ["O", "12b", -0.0006, 0.0708, 0.3547], ["O", "12b", 0.0136, 0.9627, 0.8005], ["O", "12b", 0.0281, 0.8028, 0.2671], ["O", "12b", 0.0794, 0.2078, 0.7311]], "relaxed_in": "r²SCAN", "starting_structure": "a measured one from the Crystallography Open Database"}, "values": {"r²SCAN_gap_without_the_coupling_eV": 5.39, "r²SCAN_gap_with_the_coupling_eV": 5.37, "valence_top_at": "near k = (0.25, 0, 0)", "conduction_bottom_at": "Γ", "valence_spin_splitting_meV": 8, "conduction_spin_splitting_meV": 0, "conduction_spin_splitting_coefficient_α_eV_Å": "under 0.05"}, "ground_state": {"method": "r²SCAN", "program": "dft", "energy_above_hull_meV_per_atom": 0, "magnetic_order": "none"}, "notes_on_the_results": {"notes": ["Without the coupling, neither edge is a threefold level that lies clear of the other bands, so no split-off energy is given.", "Spins at the valence edge: the band's two branches lie 8.4 meV apart. The edge lies 0.144 Å⁻¹ from Γ, where time reversal makes them meet, and 14 meV higher than the band there. That is more than the splitting, so the edge has been moved by something else, and no linear coefficient describes it.", "Spins at the conduction edge: the band's two branches lie within 1 meV of each other. Near Γ they have no splitting that is linear in k, or one with a coefficient under 0.05 eV Å. The fit gives about 0.015, which is too small to be resolved here."]}, "run_times": {"this_property": ["r²SCAN+SOC single point with band energies (76 atoms, 3×3×3 k-mesh, with a search for the band edges over many further k-points): 13 min on 16 vCPUs (Intel Xeon)."]}}